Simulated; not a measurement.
{"formula": "Tl3PaSn2S6", "space_group": "C2/m", "property": "orbital make-up of the electronic states", "method": {"name": "r²SCAN+rVV10, with Löwdin's projections of the states", "program": "our DFT code", "known_error": "In our tests on 61 crystals, our DFT code and VASP agreed within 0.05 eV on a centre and 1 point on a share nine times in ten, but another choice of orbitals often changes a share by 10 to 60% of itself, and typically moves a centre by 0.1 eV, or by 0.3 for an early metal's d and 0.7 for a metal's p."}, "notes": ["Our DFT code projects the states on free atoms' orbitals, made orthogonal by Löwdin's method, and our own script averages over energy, so counts and shares are approximate.", "A shell's centre is the mean energy of the middle 80% of its filled states, over all its element's atoms, and its marks are the means around their 10% and 90% points. Its count includes its share of the bonds, so a formally empty shell has one too.", "Energies are from the valence-band top, and states are counted down to −12 eV, or −17 for Tl 6s, Tl 6p, Pa 6d, Sn 5s, Sn 5p and S 3p. A shell may have gaps between its marks, so its centre is a mean and needn't be a level. Weight in a distant band can pull a mark far out, and the centre too.", "In reality the 5f states of Pa are much changed by spin–orbit coupling and by correlation, which are left out, so their figures are only a rough guide.", "The shares of the highest filled and the lowest empty state are means over any states that are degenerate with them. Those within 0.3 eV can differ, since a flatter band nearby can outweigh that state.", "The rest of the states lies in shells that aren't named, such as most elements' outer s, or in no orbital, as between the atoms. Most metals' empty p shells aren't projected on, so their neighbours' counts and shares take in part of that weight.", "The d shell of Pa is wide enough to take in part of the neighbours' states, so its weight in the filled states can be too high.", "These states are calculated without spin–orbit coupling, which would split Sn 5p and Tl 6p.", "The remaining notes are on the crystal's structure and ground state.", "Few compounds of Pa have been made, so a missing competing phase is likelier than usual.", "The gap in r²SCAN+rVV10 is typically 20 to 30% too narrow, by our tests.", "With spin–orbit coupling a gap in r²SCAN+rVV10 is usually too narrow, so it needn't be nearer the real one than the gap without."], "values": {"filled_shells": {"Tl 6s": {"electrons_per_atom": 1.9, "centre_eV": -4.47, "lower_mark_eV": -6.1, "upper_mark_eV": -1.1}, "Tl 6p": {"electrons_per_atom": 0.9, "centre_eV": null, "lower_mark_eV": null, "upper_mark_eV": -1.4}, "Pa 6d": {"electrons_per_atom": 2.8, "centre_eV": null, "lower_mark_eV": null, "upper_mark_eV": -0.6}, "Pa 5f": {"electrons_per_atom": 1.6, "centre_eV": -1.58, "lower_mark_eV": -3.5, "upper_mark_eV": -0.3}, "Sn 5s": {"electrons_per_atom": 1.9, "centre_eV": -4.95, "lower_mark_eV": -8.3, "upper_mark_eV": -0.3}, "Sn 5p": {"electrons_per_atom": 1.5, "centre_eV": null, "lower_mark_eV": null, "upper_mark_eV": -2.1}, "S 3p": {"electrons_per_atom": 4.5, "centre_eV": -2.57, "lower_mark_eV": -5.1, "upper_mark_eV": -1.1}}, "shares_within_0.3_eV_of_the_valence_band_top_percent": {"S 3p": 46, "Sn 5s": 27, "Pa 5f": 11, "Pa 6d": 6, "Tl 6p": 4, "Tl 6s": 3, "Sn 5p": 1, "the rest": 3}, "shares_within_0.3_eV_of_the_conduction_band_bottom_percent": {"Pa 5f": 86, "Sn 5p": 4, "Tl 6p": 4, "S 3p": 2, "the rest": 2}, "shares_of_the_highest_filled_state_percent": {"S 3p": 48, "Sn 5s": 27, "Pa 5f": 17, "Pa 6d": 2, "Tl 6p": 2, "Tl 6s": 1, "the rest": 3}, "shares_of_the_lowest_empty_state_percent": {"Pa 5f": 67, "Tl 6p": 14, "Sn 5p": 7, "S 3p": 6, "the rest": 6}}, "structure": {"cell": {"a": 7.205, "b": 12.347, "c": 7.585, "beta": 107.84}, "sites": [["Tl", "2a", 0, 0, 0], ["Tl", "4g", 0, 0.3284, 0], ["Pa", "2d", 0, 0.5, 0.5], ["Sn", "4h", 0, 0.1672, 0.5], ["S", "4i", 0.2635, 0, 0.7109], ["S", "8j", 0.2201, 0.3446, 0.7]], "relaxed_in": "r²SCAN+rVV10", "starting_structure": "a calculated one from the Alexandria database"}, "ground_state": {"method": "r²SCAN+rVV10", "program": "our DFT code", "energy_above_hull_meV_per_atom": 0, "magnetic_order": "none"}, "notes_on_the_results": {"notes": ["Part of Tl 6p lies far down, among the s bands, which pull its lower mark down to −12.5 eV, and can pull its centre too, which comes out at −4.62 eV, so neither is given as a value.", "Part of Pa 6d lies far down, among the s bands, which pull its lower mark down to −12.7 eV, and can pull its centre too, which comes out at −4.78 eV, so neither is given as a value.", "Part of Sn 5p lies far down, among the s bands, which pull its lower mark down to −12.4 eV, and can pull its centre too, which comes out at −4.38 eV, so neither is given as a value."]}, "run_times": {"this_property": ["Our DFT code, r²SCAN+rVV10 single point with density of states (12 atoms, 100 k-points, 800-point k-mesh for the density of states): 44 s on 16 vCPUs (Intel Xeon)."]}}